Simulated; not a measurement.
{"formula": "Ba2ZnRuO6", "space_group": "Fm-3m", "property": "orbital make-up of the electronic states", "method": {"name": "r²SCAN, with Löwdin's projections of the states", "program": "our DFT code", "known_error": "In our tests on 61 crystals, our DFT code and VASP agreed within 0.05 eV on a centre and 1 point on a share nine times in ten, but another choice of orbitals often changes a share by 10 to 60% of itself, and typically moves a centre by 0.1 eV, or by 0.3 for an early metal's d and 0.7 for a metal's p."}, "notes": ["Our DFT code projects the states on free atoms' orbitals, made orthogonal by Löwdin's method, and our own script averages over energy, so counts and shares are approximate.", "A shell's centre is the mean energy of the middle 80% of its filled states, over all its element's atoms, and its marks are the means around their 10% and 90% points. Its count includes its share of the bonds, so a formally empty shell has one too.", "What a shell has below the lowest energy that is counted, as in the 2s bands of N, O and F, is left out, so its count can be short.", "In our tests against measurement (in arXiv:1505.05245 and arXiv:2007.11150), r²SCAN put the d states of Zn and Cd 1.6 to 3.2 eV too high.", "Energies are from the Fermi level, and states are counted down to −12 eV, or −17 for Ba 5p and Zn 3d. A shell may have gaps between its marks, so its centre is a mean and needn't be a level. Weight in a distant band can pull a mark far out, and the centre too.", "Densities of states are of both spins, and are converged to about 5%, except beside narrow peaks and in dips. Those at the Fermi level are averaged over about 0.1 eV, so beside a steep edge they take in its tail.", "The rest of the states lies in shells that aren't named, such as most elements' outer s, or in no orbital, as between the atoms. Most metals' empty p shells aren't projected on, so their neighbours' counts and shares take in part of that weight.", "The empty d shell of Ba is projected on for the shares, and not for the counts.", "The d shell of Ba is wide enough to take in part of the neighbours' states, so its weight at the Fermi level can be too high.", "These states are calculated without spin–orbit coupling, which would split Ba 5p.", "The remaining notes are on the crystal's structure and ground state.", "Without a U, r²SCAN can turn an insulating oxide or halide with moments into a metal.", "r²SCAN can give a metal moments that are too large, or that the real one lacks, and can choose the wrong order."], "caution": "The crystal's structure or ground state is in some doubt; see the notes after the results.", "structure": {"cell": {"a": 8.068}, "sites": [["Ba", "8c", 0.25, 0.25, 0.25], ["Zn", "4a", 0, 0, 0], ["Ru", "4b", 0.5, 0.5, 0.5], ["O", "24e", 0.261, 0, 0]], "relaxed_in": "r²SCAN", "starting_structure": "a calculated one from the Alexandria database"}, "values": {"filled_shells": {"Ba 5p": {"electrons_per_atom": 5.9, "centre_eV": -10.83, "lower_mark_eV": -11.2, "upper_mark_eV": -9.3}, "Zn 3d": {"electrons_per_atom": 9.9, "centre_eV": -5.2, "lower_mark_eV": -6.2, "upper_mark_eV": -3.1}, "Ru 4d": {"electrons_per_atom": 5.5, "centre_eV": -4.77, "lower_mark_eV": -6.6, "upper_mark_eV": -0.8}, "O 2p": {"electrons_per_atom": 5.1, "centre_eV": -2.68, "lower_mark_eV": -5.9, "upper_mark_eV": -1.0}}, "states_at_the_fermi_level_per_eV_per_atom": 0.65, "mean_states_per_eV_per_atom_in_ranges_from_the_fermi_level": {"−1.5 to 0 eV": 0.65, "−0.3 to 0 eV": 0.47, "0 to 0.3 eV": 0.34, "0 to 1.5 eV": 0.27}, "shares_at_the_fermi_level_percent": {"O 2p": 57, "Ru 4d": 36, "Ba 5d": 3, "the rest": 3}, "states_at_the_fermi_level_per_eV_per_atom_of_its_element": {"Ba 5d": 0.1, "Zn 3d": 0.022, "Ru 4d": 2.35, "O 2p": 0.61}}, "ground_state": {"method": "r²SCAN", "program": "our DFT code", "energy_above_hull_meV_per_atom": 12, "magnetic_order": "ferromagnetic"}, "notes_on_the_results": {"notes": ["Within 1.5 eV of the Fermi level the density of states, per eV and atom and averaged over about 0.1 eV, is highest (1.29) at −1.30 eV. It stays above half of that from −2.63 to −0.88 eV, which reaches beyond those 1.5 eV. Unaveraged, it is under 0.002, as in a gap or a very light band, from about +0.23 to +0.58 eV.", "The remaining notes are on the crystal's structure and ground state.", "The Ru ions lie on a symmetry axis and, by a rough count from the net moment, may have their d level partly filled. Uniform strains that split it led to no clearly lower state, but no run started from a Jahn–Teller distortion that alternates from ion to ion. So r²SCAN could have missed a gap that needs such a distortion, or an order of the orbitals or charges.", "The ground state leaves out spin–orbit coupling, which is strong on Ru, and can change or remove the moments, and with them the order and any gap."]}, "run_times": {"this_property": ["Our DFT code, r²SCAN single point with density of states, 2 runs (10 atoms, 8×8×8 k-mesh, 14×14×14 k-mesh for the density of states, spin-polarised): 15 to 18 s each on 16 vCPUs (AMD EPYC).", "Of these, the runs added for the analysis of the shells (methods run: r²SCAN) used 4.8 vCPU-minutes.", "Of these, the runs added for the analysis of the Fermi level (methods run: r²SCAN) used 4.0 vCPU-minutes.", "A calculation may also rest on runs that weren't added for it."]}}